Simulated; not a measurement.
{"formula": "Ti4WRh3", "space_group": "P4/mmm", "property": "Bader charges", "method": {"name": "r²SCAN, with Bader's analysis of the density", "program": "our DFT code", "known_error": "In our tests on over 100 crystals, our DFT code's and VASP's mean charges of an element differed by 0.01 e in the median, and by about 0.3 e at most, in perchlorates, where our DFT code's match a calculation with all the electrons."}, "notes": ["Sites are numbered by element in the order of the structure's list, and are given only where an element's atoms differ by 0.05 e or more.", "A Bader charge is not an oxidation state: in a salt it's usually smaller, and in an alloy it also counts how the atoms share the space.", "Our own script averages the atoms' charges, and gives any maximum of the density on a bond between two like atoms of a non-metal or metalloid to those atoms.", "Electrons between the atoms, as in an electride, count as an atom's unless the density has a maximum there.", "The values leave out spin–orbit coupling."], "values": {"mean_charges_e": {"Ti": 1.38, "W": -1.22, "Rh": -1.43}, "charges_of_unlike_sites_e": {"Ti1": 1.28, "Ti2": 1.48}, "mean_basin_volumes_Å3": {"Ti": 9.6, "W": 21.1, "Rh": 20.2}}, "structure": {"cell": {"a": 3.127, "c": 12.287}, "sites": [["Ti", "2g", 0, 0, 0.1244], ["Ti", "2g", 0, 0, 0.3758], ["W", "1c", 0.5, 0.5, 0], ["Rh", "1d", 0.5, 0.5, 0.5], ["Rh", "2h", 0.5, 0.5, 0.258]], "relaxed_in": "r²SCAN", "starting_structure": "a calculated one from the Alexandria database"}, "ground_state": {"method": "r²SCAN", "program": "our DFT code", "energy_above_hull_meV_per_atom": 31, "magnetic_order": "none"}, "run_times": {"this_property": ["Our DFT code, r²SCAN single point with Bader charges (8 atoms, 726 k-points): 25 s on 4 vCPUs (AMD EPYC)."]}}